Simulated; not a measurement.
{"formula": "Ba4Pt2CuZn", "space_group": "P-6m2", "property": "Bader charges", "method": {"name": "r²SCAN+rVV10, with Bader's analysis of the density", "program": "our DFT code", "known_error": "In our tests on over 100 crystals, our DFT code's and VASP's mean charges of an element differed by 0.01 e in the median, and by about 0.3 e at most, in perchlorates, where our DFT code's match a calculation with all the electrons."}, "notes": ["Sites are numbered by element in the order of the structure's list, and are given only where an element's atoms differ by 0.05 e or more.", "A Bader charge is not an oxidation state: in a salt it's usually smaller, and in an alloy it also counts how the atoms share the space.", "Our own script averages the atoms' charges, and gives any maximum of the density on a bond between two like atoms of a non-metal or metalloid to those atoms.", "Electrons between the atoms, as in an electride, count as an atom's unless the density has a maximum there.", "The values leave out spin–orbit coupling."], "structure": {"cell": {"a": 4.489, "c": 16.712}, "sites": [["Ba", "2g", 0, 0, 0.3746], ["Ba", "2h", "1/3", "2/3", 0.1196], ["Pt", "1e", "2/3", "1/3", 0], ["Pt", "1f", "2/3", "1/3", 0.5], ["Cu", "1a", 0, 0, 0], ["Zn", "1d", "1/3", "2/3", 0.5]], "relaxed_in": "r²SCAN+rVV10", "starting_structure": "a calculated one from the Open Quantum Materials Database"}, "values": {"mean_charges_e": {"Ba": 0.84, "Pt": -1.48, "Cu": -0.3, "Zn": -0.1}, "charges_of_unlike_sites_e": {"Ba1": 0.82, "Ba2": 0.87, "Pt1": -1.4, "Pt2": -1.56}, "mean_basin_volumes_Å3": {"Ba": 46.4, "Pt": 32.6, "Cu": 20.1, "Zn": 20.8}}, "ground_state": {"method": "r²SCAN+rVV10", "program": "our DFT code", "energy_above_hull_meV_per_atom": 24, "magnetic_order": "none"}, "run_times": {"this_property": ["Our DFT code, r²SCAN+rVV10 single point with Bader charges (8 atoms, 363 k-points): 47 s on 4 vCPUs (AMD EPYC)."]}}